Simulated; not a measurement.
{"formula": "EuTiO3", "space_group": "Pm-3m", "property": "altermagnetism and spin splitting", "method": {"name": "r²SCAN", "program": "dft", "known_error": "Its classing of a given order agreed with a second analysis for all 137 antiferromagnets in our tests, so it is as sure as the calculated order and structure."}, "notes": ["These values belong to the calculated collinear order, which may well not be the real one, and another order would have others.", "In the calculated order, spins are opposed in all of the Eu–Eu pairs at 3.90 Å and in none at 5.51 Å. The real crystal's pattern can be another.", "The remaining notes are on the crystal's structure and ground state.", "A real form can lie above another if it is made at high pressure or temperature. DFT can also misrank two forms, as r²SCAN puts rutile above anatase, and hcp Co above bcc.", "r²SCAN can make the volume of a compound of divalent Eu 5% too small.", "r²SCAN can choose the wrong magnetic order in a metal."], "caution": "The crystal's structure or ground state is in some doubt; see the notes after the results.", "values": {"is_altermagnet": false, "largest_spin_moment_within_a_sphere_μB": 6.68}, "structure": {"cell": {"a": 3.899}, "sites": [["Eu", "1a", 0, 0, 0], ["Ti", "1b", 0.5, 0.5, 0.5], ["O", "3c", 0, 0.5, 0.5]], "relaxed_in": "r²SCAN", "starting_structure": "a measured one from the Crystallography Open Database"}, "ground_state": {"method": "r²SCAN", "program": "dft", "energy_above_hull_meV_per_atom": 15, "magnetic_order": "antiferromagnetic", "kind_of_order_is_decided_in_this_method": false}, "notes_on_the_results": {"notes": ["It isn't an altermagnet, since a translation takes one spin's atoms to the other's, which makes the two spins' bands the same at every k-point. None of the orders that were searched is one.", "The remaining notes are on the crystal's structure and ground state.", "The crystal lies 15 meV per atom above another structure of this formula, one built by analogy with a form of CaTiO₃, in space group Pnma.", "The magnetic order is undecided, since the lowest states are too close to rank with confidence.", "r²SCAN puts europium's filled 4f states too high, which often closes a gap. In that functional the crystal's electrons nearly fill whole bands, so the real one may well be a semiconductor."]}}